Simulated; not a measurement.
{"formula": "RhIrPt", "space_group": "P4/nmm", "property": "relaxed structure and formation energy", "method": {"name": "r²SCAN", "program": "dft", "known_error": "On alloys and other crystals with few anions or none in our tests, it missed measured formation enthalpies by 0.05 eV per atom and volumes by 1.5% on average. Its competing phases and elements may have used any of our builds. Put on one zero, their energies agreed within 0.13 meV per atom in nine of ten, but about one magnetic run in fifty ended in another state."}, "notes": ["A learned potential took the relaxation's first steps, and DFT finished it. No distortion of lower symmetry was looked for, except any that an order of spins or orbitals brings, so the crystal may be unstable against one.", "The values with spin–orbit coupling rest on a further run, with no atom moved. All the others leave it out.", "The hull is built from a list of measured and predicted phases of these elements, in the same method. Most of those were relaxed by a learned potential and then loosely by DFT, which in a few left the potential's cell as it was.", "In our tests the cohesive energies of 22 transition metals missed by 0.4 eV per atom on average, and a compound carries its elements' errors in proportion.", "The states at the Fermi level are averaged over about 0.1 eV.", "The formation energy is relative to fcc Rh, fcc Ir and fcc Pt.", "Our list of phases has no other structure of this formula, so none was compared."], "values": {"formation_energy_eV_per_atom": -0.031, "energy_above_hull_meV_per_atom": 3, "cohesive_energy_eV_per_atom": 6.11, "band_gap_eV": 0.0, "states_at_fermi_level_per_eV_per_atom": 1.22, "unenhanced_sommerfeld_coefficient_mJ_per_K2_per_mol_of_atoms": 2.87, "density_g_per_cm3": 18.85, "volume_Å3_per_atom": 14.4, "magnetic_order": "none", "formation_energy_with_spin_orbit_eV_per_atom": -0.037, "band_gap_with_spin_orbit_eV": 0.0, "states_at_fermi_level_with_spin_orbit_per_eV_per_atom": 1.15, "dimensions_of_bonding": 3, "is_polar": false, "nearest_neighbours_Å": {"Rh–Ir": 2.69, "Pt–Pt": 2.72}, "neighbours": {"Rh": "4 Ir at 2.69 Å, 4 Rh at 2.72 Å and 4 Pt at 2.75 Å [cuboctahedron]", "Ir": "4 Rh at 2.69 Å and 8 Ir (4 at 2.71 and 4 at 2.72 Å) [cuboctahedron]", "Pt": "8 Pt (4 at 2.72 and 4 at 2.83 Å) and 4 Rh at 2.75 Å [cuboctahedron]"}, "shortest_distances_of_other_pairs_Å": {"Ir–Pt": 3.85}, "lowest_mixture_of_other_formulas": [{"formula": "Rh2IrPt", "space_group": "P4/mmm", "share_of_atoms": 0.513, "formation_energy_eV_per_atom": -0.05, "structure_is_from": "our own calculations"}, {"formula": "RhPt4", "space_group": "I4/m", "share_of_atoms": 0.256, "formation_energy_eV_per_atom": -0.02, "structure_is_from": "Alexandria"}, {"formula": "RhIr8", "space_group": "I4/mmm", "share_of_atoms": 0.231, "formation_energy_eV_per_atom": -0.012, "structure_is_from": "Alexandria"}], "energy_above_that_mixture_meV_per_atom": 3}, "structure": {"origin_choice": 2, "cell": {"a": 2.721, "c": 11.663}, "sites": [["Rh", "2c", 0.25, 0.25, 0.2423], ["Ir", "2c", 0.25, 0.25, 0.9184], ["Pt", "2c", 0.25, 0.25, 0.5887]], "relaxed_in": "r²SCAN", "before_relaxation": {"source": "a calculated one from the Alexandria database", "space_group": "P4/nmm", "origin_choice": 2, "cell": {"a": 2.746, "c": 11.757}, "sites": [["Rh", "2c", 0.25, 0.25, 0.2421], ["Ir", "2c", 0.25, 0.25, 0.919], ["Pt", "2c", 0.25, 0.25, 0.5884]]}}, "notes_on_the_results": {"notes": ["No lower state came from starting with parallel or opposed spins."]}, "run_times": {"relaxation_and_ground_state": ["The learned potential PET-MAD, first guess at the structure, which DFT may not use (6 atoms): 8 s on 4 vCPUs (Intel Xeon).", "r²SCAN single point, 18 runs: from 8 s (6 atoms, 400 k-points, light settings) to 29 s (12 atoms, 196 k-points, spin-polarised, light settings) on 4 vCPUs (AMD EPYC), summing to 5.0 min.", "r²SCAN single point (12 atoms, 200 k-points, spin-polarised, light settings): 13 s on 16 vCPUs (AMD EPYC).", "r²SCAN relaxation (6 atoms, 484 k-points, 5 steps): 15 s on 4 vCPUs (AMD EPYC).", "r²SCAN relaxation (6 atoms, 972 k-points, 5 steps): 8 s on 16 vCPUs (AMD EPYC).", "r²SCAN single point with band energies (6 atoms, 512 k-points, bands at 241 k-points): 17 s on 4 vCPUs (AMD EPYC).", "r²SCAN single point with density of states (6 atoms, 363 k-points, 2,904-point k-mesh for the density of states): 16 s on 4 vCPUs (AMD EPYC).", "r²SCAN+SOC single point with density of states (6 atoms, 363 k-points, 2,904-point k-mesh for the density of states): 23 s on 16 vCPUs (AMD EPYC).", "Together these used 35 vCPU-minutes."]}}